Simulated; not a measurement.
{"material": "Pm-3m CuAu₃(100) on Pm-3m LaZn(110)", "family": "joints between two conductors", "design": {"substrate": "LaZn", "film": "CuAu3", "fit": 1}, "method": "One abrupt interface between two stoichiometric slabs in vacuum, at 0 K, with the film strained to the substrate. Indices are on the axes of each space group's standard setting. Each crystal was relaxed beforehand in r²SCAN+rVV10 in VASP. The learned potential PET-MAD ranked its faces and endings, and with D3 chose the arrangement, and but for magnetic metals and some other magnets set the film's thinning and inner displacements and each slab's far face, which DFT holds as they are. r²SCAN+rVV10 in our DFT code (PAW, 480 eV, dipole correction) relaxed up to 6 Å on each side of the interface, and the same atoms of each slab alone, for up to three pairs of endings. The values are those of the pair with the highest work of separation less the cost of its two cuts, which is the potential's less what the bare slabs gain in DFT.", "check_against_measurements": {"summary": "The works were compared with published values for 30 pairs. The 6 pairs of solid elements, whose values rest on estimated surface energies, were 0.27 J/m² off (root mean square), but the 24 of a metal on a carbide, nitride or boride, mostly measured as liquid drops and then raised by 28% (the median by which the solid metals' calculated surface energies exceed their liquids' measured surface tensions), were 1.3 J/m² too high on average, and their differences hardly beat predicting none (1.15 against 1.26 J/m²). The work functions of 41 faces, nearly all of elements, were 0.31 eV off, and 0.11 eV too low on average. Works between other compounds, and the distance, are unchecked. About a fifth of the library was added after this comparison: most of its magnets, ordered alloys and semimetals, every crystal of over 24 atoms, and those with Pr, Nd or a noble gas.", "properties": {"work of separation": {"bar": "missed, with an error in a change of 1.18 J/m², against a bar of 0.45 and 1.44 for predicting no change", "least_change_taken_as_resolved": "1.45 J/m²"}, "contact potential": {"bar": "missed, with an error in a change of 0.41 eV, against a bar of 0.30 and 0.82 for predicting no change", "least_change_taken_as_resolved": "0.45 eV"}}}, "warnings": ["Nothing tests how far the two crystals would react in time, or whether this interface could be grown. Other faces, endings or oxygen contents can give very different values."], "caution": "Some of these results are doubtful; see the notes after them.", "substrate": {"formula": "LaZn", "space_group": "Pm-3m", "lattice_lengths_A": [3.736, 3.736, 3.736], "face": "(110)", "cells_in_the_ending": 1, "outer_planes_before_relaxing": "LaZn, LaZn at 2.6 Å", "on_the_relaxed_bare_face": "each element's outermost atom lies at a depth of 0.0 Å for La and 0.1 Å for Zn", "bare_work_function_eV": 3.2}, "film": {"formula": "CuAu3", "space_group": "Pm-3m", "lattice_lengths_A": [3.999, 3.999, 3.999], "face": "(100)", "cells_in_the_ending": 1, "outer_planes_before_relaxing": "CuAu, Au₂ at 2.0 Å", "on_the_relaxed_bare_face": "each element's outermost atom lies at a depth of 0.0 Å for Au and 0.2 Å for Cu", "note": "The lattice lengths are the unstrained crystal's, and the bare levels the strained film's.", "bare_work_function_eV": 4.93}, "fit": "6 cells of CuAu₃(100) on 5 of LaZn(110), with [012] along [1-1-2], in 98.7 Å² and 122 atoms; the film is strained by +4.5% and −1.5% in the plane and −2.0% along its normal", "values": {"work_of_separation_J_per_m2": 2.93, "shortest_distance_across_A": 2.45, "contact_potential_eV": 1.74}, "standard_errors": {}, "definitions": {"work_of_separation_J_per_m2": "The energy to part the interface into two relaxed slabs, with the film still strained.", "shortest_distance_across_A": "The shortest distance between an atom of the substrate and one of the film.", "contact_potential_eV": "The film's work function less the substrate's, on the bare faces that join."}, "search": ["the learned potential PET-MAD, with D3's dispersion, relaxed 32 placings of 2 pairs of endings, and has a work of separation of 3.07 J/m² for this one", "LaZn ends, before relaxing and in one cell of its face, in LaZn, LaZn at 2.6 Å", "CuAu₃ ends, before relaxing and in one cell of its face, in CuAu, Au₂ at 2.0 Å"], "other_endings": ["in the same DFT with CuAu₃ ending in Au₂, CuAu at 2.0 Å, which ranks 0.19 J/m² behind: contact potential +1.85 eV and work of separation 2.75 J/m², with a bare work function of 5.05 eV for CuAu₃ and Au–Zn nearest across (its joined cell's furthest atom, of Au, moved 1.51 Å; less sure, for a rearranged joined cell)"], "bonding": "shortest distance across 2.45 Å (Cu–Zn, the film's atom first); contacts within 1.17 times their covalent radii and 0.7 Å of both atoms' shortest: Cu–Zn 4.1 per nm² at 2.45–2.86 Å, Au–Zn 8.1 per nm² at 2.50–2.97 Å, Cu–La 6.1 per nm² at 2.85–3.14 Å, Au–La 12.2 per nm² at 2.96–3.32 Å", "structure": {"cell_A": [[-7.473, 5.284, 0.0], [-3.736, -10.568, 0.0], [0.0, 0.0, 35.84]], "symbols": "La Zn La Zn La Zn La Zn La Zn La Zn La Zn La Zn La Zn La Zn La Zn La Zn La Zn La Zn La Zn La Zn La Zn La Zn La Zn La Zn La Zn La Zn La Zn La Zn La Zn Au Au Cu Au Au Au Cu Au Au Au Cu Au Au Au Cu Au Au Au Cu Au Au Au Cu Au Au Au Cu Au Au Au Cu Au Au Au Cu Au Au Au Cu Au Au Au Cu Au Au Au Cu Au Au Au Cu Au Au Au Cu Au Au Au Cu Au Au Au Cu Au Au Au Cu Au Au Au Cu Au", "substrate_atoms": 50, "positions_from_the_learned_potential_A": [[-7.47, -5.3, 6.54], [-5.6, -2.66, 6.67], [-7.47, -2.64, 9.22], [-5.6, -5.28, 9.05], [-7.47, -5.28, 11.77], [-5.6, -2.64, 11.77], [-7.38, -2.56, 14.69], [-5.37, -5.42, 14.56], [-7.16, -5.48, 17.25], [-5.11, -2.83, 17.12], [-7.47, -0.01, 6.54], [-5.6, 2.63, 6.67], [-7.47, 2.64, 9.22], [-5.6, 0.0, 9.05], [-7.47, -0.0, 11.77], [-5.6, 2.64, 11.77], [-7.78, 2.54, 14.53], [-5.64, 0.19, 14.31], [-7.97, 1.21, 18.98], [-5.81, 3.03, 16.58], [-3.74, -5.3, 6.54], [-1.86, -2.66, 6.67], [-3.73, -2.64, 9.22], [-9.34, 0.0, 9.05], [-3.74, -5.28, 11.77], [-1.87, -2.64, 11.77], [-3.8, -2.55, 14.22], [-1.92, -5.42, 14.07], [-3.03, -5.53, 16.79], [-2.43, -2.35, 16.93], [-3.74, -0.01, 6.54], [-5.6, -7.94, 6.67], [-7.47, -7.93, 9.22], [-1.86, 0.0, 9.05], [-3.74, -0.0, 11.77], [-5.6, -7.93, 11.77], [-7.44, -7.87, 14.25], [-1.96, 0.01, 14.84], [-4.29, 0.4, 17.2], [-5.29, -7.88, 16.74], [-7.47, 5.27, 6.54], [-9.34, -2.66, 6.67], [-3.73, -7.93, 9.22], [-9.34, -5.28, 9.05], [0.0, 0.0, 11.77], [-9.34, -2.64, 11.77], [-3.63, -8.22, 14.24], [-9.45, -5.45, 14.89], [-0.35, 0.05, 17.72], [-9.44, -3.12, 17.09], [-6.25, 1.54, 29.27], [-7.18, -1.1, 29.3], [-5.31, -0.22, 27.4], [-8.12, 0.66, 27.35], [-6.25, 1.55, 25.41], [-7.18, -1.1, 25.41], [-5.38, -0.19, 23.44], [-8.16, 0.57, 23.41], [-6.34, 1.6, 21.57], [-7.2, -1.07, 21.17], [-5.33, -1.3, 19.3], [-3.89, -3.78, 19.2], [-8.12, -3.74, 29.27], [-9.05, -6.38, 29.3], [-7.18, -5.5, 27.4], [-9.98, -4.62, 27.35], [-8.12, -3.74, 25.41], [-9.05, -6.38, 25.41], [-7.05, -5.54, 23.47], [-10.13, -4.63, 23.4], [-8.05, -3.7, 21.71], [-8.9, -6.38, 21.68], [-6.98, -5.77, 20.05], [-9.22, -4.52, 19.35], [-2.51, -5.5, 29.27], [-3.44, -8.15, 29.3], [-9.05, -1.98, 27.4], [-4.38, -6.38, 27.35], [-2.51, -5.5, 25.41], [-3.45, -8.14, 25.41], [-9.09, -1.95, 23.43], [-4.31, -6.4, 23.39], [-2.5, -5.45, 21.23], [-3.29, -8.13, 21.32], [-9.2, -1.9, 19.4], [-4.47, -6.61, 19.2], [-4.38, -1.98, 29.27], [-5.31, -4.62, 29.3], [-3.44, -3.74, 27.4], [-6.25, -2.86, 27.35], [-4.38, -1.98, 25.41], [-5.31, -4.62, 25.41], [-3.46, -3.76, 23.44], [-6.22, -2.79, 23.48], [-4.39, -1.86, 21.61], [-5.27, -4.61, 21.53], [-6.68, -3.29, 19.5], [-7.35, -1.49, 17.59], [-0.64, -0.22, 29.27], [-1.57, -2.86, 29.3], [-7.18, 3.31, 27.4], [-2.51, -1.1, 27.35], [-0.64, -0.22, 25.41], [-1.58, -2.86, 25.41], [-7.23, 3.34, 23.44], [-2.53, -0.96, 23.44], [-1.32, 0.36, 21.26], [-1.67, -2.82, 21.63], [-7.32, 3.84, 20.38], [-2.44, -1.37, 19.32], [-6.25, -7.26, 29.27], [-3.44, 0.66, 29.3], [-5.31, -9.02, 27.4], [-4.38, 2.42, 27.35], [-6.25, -7.26, 25.41], [-3.45, 0.66, 25.41], [-5.27, -9.0, 23.59], [-4.33, 2.29, 23.44], [-6.14, -7.62, 21.55], [-4.04, 0.73, 20.36], [-6.46, -8.13, 18.93], [-5.27, 3.04, 19.03]], "relaxed_positions_A": [[-7.47, -5.3, 6.54], [-5.6, -2.66, 6.67], [-7.47, -2.64, 9.22], [-5.6, -5.28, 9.05], [-7.47, -5.28, 11.77], [-5.6, -2.64, 11.77], [-7.36, -2.56, 14.68], [-5.37, -5.4, 14.57], [-7.17, -5.42, 17.28], [-5.12, -2.8, 17.18], [-7.47, -0.01, 6.54], [-5.6, 2.63, 6.67], [-7.47, 2.64, 9.22], [-5.6, 0.0, 9.05], [-7.47, 0.0, 11.77], [-5.6, 2.64, 11.77], [-7.73, 2.59, 14.52], [-5.64, 0.19, 14.37], [-7.88, 1.18, 18.99], [-5.79, 3.04, 16.63], [-3.74, -5.3, 6.54], [-1.86, -2.66, 6.67], [-3.73, -2.64, 9.22], [-9.34, 0.0, 9.05], [-3.74, -5.28, 11.77], [-1.87, -2.64, 11.77], [-3.79, -2.59, 14.29], [-1.91, -5.39, 14.11], [-3.03, -5.54, 16.88], [-2.42, -2.41, 17.01], [-3.74, -0.01, 6.54], [-5.6, -7.94, 6.67], [-7.47, -7.93, 9.22], [-1.86, 0.0, 9.05], [-3.74, 0.0, 11.77], [-5.6, -7.93, 11.77], [-7.39, -7.87, 14.35], [-1.98, -0.01, 14.76], [-4.21, 0.37, 17.17], [-5.19, -7.78, 16.89], [-7.47, 5.27, 6.54], [-9.34, -2.66, 6.67], [-3.73, -7.93, 9.22], [-9.34, -5.28, 9.05], [0.0, 0.0, 11.77], [-9.34, -2.64, 11.77], [-3.67, -8.19, 14.33], [-9.46, -5.45, 14.93], [-0.42, 0.03, 17.68], [-9.49, -3.14, 17.14], [-6.24, 1.53, 29.27], [-7.17, -1.11, 29.3], [-5.3, -0.23, 27.4], [-8.11, 0.65, 27.36], [-6.24, 1.53, 25.41], [-7.17, -1.11, 25.41], [-5.37, -0.2, 23.47], [-8.16, 0.53, 23.41], [-6.33, 1.59, 21.61], [-7.21, -1.09, 21.2], [-5.37, -1.26, 19.3], [-3.86, -3.78, 19.22], [-8.11, -3.76, 29.27], [-9.04, -6.4, 29.3], [-7.17, -5.51, 27.4], [-9.97, -4.64, 27.36], [-8.11, -3.75, 25.41], [-9.04, -6.4, 25.41], [-7.04, -5.56, 23.47], [-10.11, -4.64, 23.41], [-8.05, -3.73, 21.7], [-8.9, -6.42, 21.71], [-6.99, -5.75, 20.1], [-9.3, -4.59, 19.38], [-2.5, -5.52, 29.27], [-3.43, -8.16, 29.3], [-9.04, -1.99, 27.4], [-4.37, -6.4, 27.36], [-2.5, -5.51, 25.41], [-3.44, -8.16, 25.41], [-9.09, -1.99, 23.43], [-4.29, -6.39, 23.4], [-2.48, -5.43, 21.21], [-3.28, -8.14, 21.35], [-9.21, -1.94, 19.43], [-4.49, -6.55, 19.31], [-4.37, -1.99, 29.27], [-5.3, -4.64, 29.3], [-3.43, -3.75, 27.4], [-6.24, -2.88, 27.36], [-4.37, -1.99, 25.41], [-5.3, -4.63, 25.41], [-3.44, -3.74, 23.44], [-6.22, -2.8, 23.48], [-4.39, -1.84, 21.61], [-5.24, -4.59, 21.55], [-6.62, -3.32, 19.55], [-7.38, -1.59, 17.63], [-0.63, -0.23, 29.27], [-1.56, -2.88, 29.3], [-7.17, 3.29, 27.4], [-2.5, -1.11, 27.36], [-0.63, -0.23, 25.41], [-1.57, -2.87, 25.41], [-7.2, 3.32, 23.49], [-2.54, -1.0, 23.46], [-1.36, 0.35, 21.29], [-1.61, -2.81, 21.66], [-7.31, 3.88, 20.37], [-2.43, -1.38, 19.38], [-6.24, -7.28, 29.27], [-3.43, 0.65, 29.3], [-5.3, -9.04, 27.4], [-4.37, 2.41, 27.36], [-6.24, -7.28, 25.41], [-3.44, 0.65, 25.41], [-5.26, -9.01, 23.61], [-4.3, 2.27, 23.45], [-6.11, -7.62, 21.58], [-4.04, 0.73, 20.36], [-6.44, -8.11, 18.97], [-5.24, 3.03, 19.06]], "largest_force_eV_per_A": 0.028}, "notes_on_the_results": {"warnings": ["The joined cell has rearranged, moving an atom of La in LaZn by 2.3 Å and an atom of Au in CuAu₃ by 3.4 Å, and another search could end elsewhere.", "The crystals have begun to react or mix, and the values include that. These atoms have lost at least half of their shortest bonds to their own crystal, and are bonded to the other: 1 La of LaZn (from Zn to Au) and 1 Au of CuAu₃ (from Au to Zn).", "In the joined cell, through much of the slab of LaZn, some distances between neighbours have changed by about 0.3 Å beyond any strain, so it may no longer have the structure that is named."]}, "run_times": ["structure search with the learned potential PET-MAD and D3 (122 atoms): 331 s on 16 vCPUs (AMD EPYC).", "r²SCAN+rVV10 relaxation of a slab in our DFT code, 5 runs (50 to 122 atoms): 73 to 361 s each on 16 vCPUs (AMD EPYC, Intel Xeon).", "r²SCAN+rVV10 single point of a slab in our DFT code, 5 runs (50 to 122 atoms): 52 to 904 s each on 16 vCPUs (AMD EPYC, Intel Xeon)."]}